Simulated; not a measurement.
{"material": "amorphous Sn₆₂In₂₁Ga₁₇ oxide", "family": "amorphous oxide semiconductors", "design": {"base": "Sn", "second": "Ga", "second_percent": 17, "third": "In", "third_percent": 21, "fourth": null, "fourth_percent": 0}, "nominal_atomic_percent": {"Ga": 6.05, "In": 7.47, "O": 64.41, "Sn": 22.06}, "method": "One cell of this glass, which learned potentials quenched from the melt and DFT then relaxed. One cell's values scatter about the glass's. Springs kept the hot anions from pairing. So fast a quench leaves more disorder than a real glass has, and the composition may really crystallise or unmix. VASP then calculated the cells in r²SCAN+rVV10 at one k-point, without spin. A cell counts as relaxed if no force is over 0.15 eV/Å. A learned potential proposes how the ions follow a strain or a field, and directions in which it slides are pinned. That can leave one cell's modulus a fifth too high. The moduli are Voigt's averages, an upper bound. Neighbours are counted within 1.32 times the cation's usual distance to its three nearest anions, and their means are over the cations. The mean bond length averages each kind of bond's median. The formation energy is from the elements' crystals and molecules, whose runs had their own cutoff and k-meshes, with no correction. The electrons' responses are plain r²SCAN's. The spectrum is of independent electrons on a finer mesh, with the empty bands raised by HSE06's shift. Tauc's line is fitted where α is 30,000 to 200,000 per cm, and no gap is given where it ends well below the cells' lowest transitions. The index is at 633 nm, from ε∞ in a finite field, with that spectrum's dispersion.", "check_against_measurements": {"summary": "Against measurements on dense films and bulk glasses of oxides and oxynitrides, this method's mean error, and its root-mean-square error in a change, were: density 1% low and 5% (45 cases); Young's modulus 18% low and 21% (29 cases); index 1% high and 3% (34 cases); dielectric constant κ 3% low and 37% (76 cases); Tauc gap 13% low and 23% (31 cases, and 1 with no value). Over amorphous materials of all sorts, they were 1% high and 2% for 50 bond lengths, and 1% high and 13% for 53 coordination numbers. No formation energy or thermal conductivity was compared.", "properties": {"density": {"bar": "met", "least_change_taken_as_resolved": "12%"}, "Young's modulus": {"bar": "missed, with an error in a change of 21% (23% among films), against a bar of 11% and 64% for predicting no change", "least_change_taken_as_resolved": "26%"}, "refractive index": {"bar": "missed, with an error in a change of 4.1% among films, against a bar of 3.5% and 19% for predicting no change", "least_change_taken_as_resolved": "7%"}, "dielectric constant κ": {"bar": "missed, with an error in a change of 37% (45% among films), against a bar of 15% and 90% for predicting no change", "least_change_taken_as_resolved": "57%"}, "mean bond length": {"bar": "missed, with an error in a change of 2.7% among films, against a bar of 2% and 22% for predicting no change", "least_change_taken_as_resolved": "4%"}, "mean coordination number": {"bar": "missed, with an error in a change of 13% (15% among films), against a bar of 10% and 69% for predicting no change", "least_change_taken_as_resolved": "17%"}}}, "atoms_in_the_cell": {"Ga": 7, "In": 7, "O": 65, "Sn": 22}, "density_g_per_cm3": 6.462, "youngs_modulus_gpa": 132.836, "mean_coordination": 5.611, "mean_bond_length_angstrom": 2.061, "formation_energy_ev_per_atom": -1.808, "bulk_modulus_gpa": 125.02, "shear_modulus_gpa": 50.206, "failures": [], "structure_from_the_learned_potential": {"cubic_cell_side_angstrom": 10.838, "positions_angstrom": {"Ga": [[0.505, 4.275, 1.662], [2.433, 10.59, 0.376], [8.912, 3.15, 4.163], [10.248, 7.587, 6.933], [9.645, 6.348, 9.82], [8.294, 5.465, 1.969], [5.088, 6.333, 5.836]], "In": [[4.385, 1.356, 9.809], [10.173, 3.754, 6.96], [7.312, 0.236, 10.2], [2.954, 8.214, 2.955], [1.396, 2.668, 9.503], [5.47, 6.278, 2.327], [5.832, 2.629, 1.745]], "O": [[4.33, 5.602, 0.625], [8.913, 2.103, 7.976], [8.935, 5.267, 3.788], [1.218, 7.015, 7.53], [1.503, 5.284, 5.104], [2.276, 7.275, 1.201], [4.951, 3.159, 10.716], [4.246, 0.537, 6.095], [6.208, 1.193, 8.752], [1.782, 3.506, 2.851], [6.768, 9.857, 2.874], [7.81, 2.202, 0.445], [3.481, 5.048, 8.91], [1.258, 3.927, 7.702], [8.914, 10.591, 0.758], [1.429, 4.346, 0.095], [9.423, 7.829, 0.539], [8.227, 10.133, 8.365], [1.091, 9.528, 10.482], [0.59, 1.268, 7.769], [9.457, 10.743, 5.581], [4.799, 8.336, 1.51], [6.55, 9.427, 5.86], [10.351, 2.29, 10.619], [2.756, 9.831, 7.414], [6.853, 9.137, 10.767], [6.243, 6.122, 4.433], [6.718, 4.529, 1.856], [0.192, 6.015, 2.313], [3.668, 6.295, 3.439], [8.253, 1.594, 3.325], [0.022, 9.269, 7.703], [9.099, 5.118, 0.347], [8.996, 7.346, 8.439], [5.298, 1.189, 3.324], [2.919, 10.32, 2.103], [4.238, 9.296, 4.172], [3.873, 10.097, 10.115], [10.514, 2.818, 5.061], [5.55, 8.958, 8.208], [9.896, 3.328, 2.344], [7.435, 7.08, 2.149], [4.771, 3.611, 3.608], [0.241, 8.012, 5.16], [9.754, 4.679, 8.811], [8.135, 3.817, 5.853], [1.372, 0.209, 5.08], [3.229, 7.602, 9.485], [6.135, 6.708, 9.794], [0.631, 6.858, 10.049], [5.571, 0.678, 0.801], [0.133, 0.712, 2.795], [3.841, 7.521, 6.346], [3.862, 4.951, 5.966], [2.433, 1.521, 0.067], [9.951, 5.759, 6.116], [9.044, 9.42, 3.394], [0.862, 8.716, 2.788], [6.909, 1.346, 5.609], [3.085, 2.007, 8.316], [8.572, 7.861, 5.988], [5.363, 3.218, 6.646], [2.729, 2.483, 5.171], [7.044, 3.945, 8.937], [6.564, 6.411, 7.022]], "Sn": [[0.474, 8.007, 0.944], [2.398, 5.46, 7.177], [3.088, 4.513, 4.109], [7.901, 5.909, 5.566], [4.539, 9.384, 6.267], [5.035, 8.39, 10.179], [10.81, 6.228, 4.28], [7.357, 8.347, 7.597], [2.391, 0.931, 6.82], [4.987, 2.12, 5.047], [6.977, 2.464, 7.387], [8.755, 3.439, 9.986], [5.404, 4.878, 9.834], [2.572, 5.963, 10.562], [1.148, 1.952, 4.001], [4.912, 10.3, 2.362], [1.721, 8.653, 8.671], [8.039, 8.896, 1.59], [9.796, 0.163, 7.558], [9.456, 1.478, 1.576], [7.648, 10.614, 4.543], [10.802, 9.825, 4.209]]}}, "structure_relaxed_by_dft": {"cubic_cell_side_angstrom": 10.83, "positions_angstrom": {"Ga": [[0.479, 4.289, 1.642], [2.415, 10.595, 0.394], [8.904, 3.147, 4.155], [10.245, 7.586, 6.934], [9.648, 6.344, 9.812], [8.307, 5.457, 1.967], [5.085, 6.317, 5.839]], "In": [[4.376, 1.353, 9.805], [10.178, 3.749, 6.948], [7.307, 0.234, 10.185], [2.952, 8.205, 2.96], [1.397, 2.677, 9.488], [5.475, 6.262, 2.331], [5.843, 2.621, 1.739]], "O": [[4.334, 5.59, 0.629], [8.907, 2.097, 7.989], [8.933, 5.261, 3.793], [1.22, 7.025, 7.531], [1.497, 5.291, 5.087], [2.267, 7.252, 1.221], [4.971, 3.153, 10.701], [4.242, 0.539, 6.085], [6.195, 1.184, 8.733], [1.764, 3.52, 2.841], [6.762, 9.841, 2.872], [7.805, 2.202, 0.441], [3.483, 5.048, 8.898], [1.269, 3.93, 7.685], [8.912, 10.578, 0.753], [1.427, 4.345, 0.087], [9.41, 7.813, 0.53], [8.216, 10.128, 8.359], [1.078, 9.519, 10.487], [0.59, 1.273, 7.762], [9.448, 10.73, 5.582], [4.788, 8.328, 1.513], [6.546, 9.418, 5.859], [10.35, 2.288, 10.614], [2.75, 9.83, 7.41], [6.846, 9.131, 10.759], [6.247, 6.106, 4.435], [6.73, 4.511, 1.869], [0.156, 6.037, 2.304], [3.671, 6.288, 3.442], [8.243, 1.584, 3.317], [0.026, 9.276, 7.704], [9.122, 5.094, 0.349], [8.988, 7.35, 8.435], [5.299, 1.183, 3.326], [2.913, 10.331, 2.126], [4.228, 9.287, 4.184], [3.849, 10.089, 10.107], [10.516, 2.811, 5.052], [5.542, 8.949, 8.208], [9.877, 3.327, 2.346], [7.433, 7.071, 2.143], [4.767, 3.606, 3.59], [0.248, 8.016, 5.152], [9.752, 4.677, 8.792], [8.129, 3.805, 5.854], [1.369, 0.217, 5.078], [3.228, 7.596, 9.488], [6.136, 6.702, 9.8], [0.641, 6.853, 10.045], [5.566, 0.674, 0.795], [0.133, 0.717, 2.782], [3.833, 7.508, 6.365], [3.853, 4.937, 5.958], [2.424, 1.537, 0.069], [9.953, 5.757, 6.123], [9.042, 9.405, 3.387], [0.865, 8.733, 2.78], [6.908, 1.344, 5.604], [3.087, 2.005, 8.305], [8.561, 7.854, 5.974], [5.364, 3.229, 6.632], [2.73, 2.492, 5.158], [7.043, 3.941, 8.924], [6.566, 6.395, 7.034]], "Sn": [[0.467, 7.993, 0.953], [2.397, 5.474, 7.165], [3.084, 4.506, 4.101], [7.9, 5.896, 5.574], [4.534, 9.374, 6.269], [5.029, 8.387, 10.181], [10.798, 6.234, 4.28], [7.352, 8.337, 7.594], [2.389, 0.932, 6.81], [4.983, 2.121, 5.04], [6.972, 2.458, 7.376], [8.755, 3.428, 9.964], [5.398, 4.875, 9.817], [2.574, 5.96, 10.562], [1.156, 1.951, 3.983], [4.907, 10.292, 2.363], [1.723, 8.658, 8.679], [8.034, 8.887, 1.584], [9.788, 0.164, 7.556], [9.446, 1.478, 1.566], [7.638, 10.601, 4.538], [10.795, 9.826, 4.207]]}}, "run_times": ["melt and quench on the learned potential PET-MAD-S 1.6 (with VASP's single points, to correct its pressure), 6 runs (101 to 104 atoms): 3,274 to 5,447 s each on 16 vCPUs (AMD EPYC, Intel Xeon).", "r²SCAN+rVV10 relaxation in VASP, 6 runs (101 to 104 atoms): 742 to 4,833 s each on 16 vCPUs (AMD EPYC, Intel Xeon).", "r²SCAN response to a field in VASP, 4 runs (101 to 104 atoms): 1,463 to 3,498 s each on 16 vCPUs (AMD EPYC, Intel Xeon).", "r²SCAN+rVV10 force constants in VASP, 4 runs (101 to 104 atoms): 1,359 to 1,834 s each on 16 vCPUs (AMD EPYC, Intel Xeon).", "r²SCAN+rVV10 elastic constants in VASP, 4 runs (101 to 104 atoms): 2,126 to 3,016 s each on 16 vCPUs (Intel Xeon).", "HSE06 levels in VASP, 4 runs (101 to 104 atoms): 264 to 309 s each on 16 vCPUs (AMD EPYC, Intel Xeon).", "r²SCAN optical spectrum in VASP, 4 runs (101 to 104 atoms): 1,696 to 2,068 s each on 16 vCPUs (AMD EPYC, Intel Xeon).", "r²SCAN+rVV10 elastic constants in VASP, with no result: 2,365 s on 16 vCPUs (AMD EPYC)."]}